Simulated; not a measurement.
{"formula": "Y2FeB", "space_group": "R3m", "property": "magnetocrystalline anisotropy and orbital moments", "method": {"name": "r²SCAN with spin–orbit coupling, in the projected form, by second variation, summed by tetrahedra", "program": "dft", "known_error": "On 20 ferromagnetic metals in our tests, given their measured structures and orders, it had the measured easy direction for 16 and the anisotropy constant within a factor of two for 10, but another order can reverse its sign. r²SCAN has no unique form for spins that can tilt. On 60 random magnets with small cells, in the DFT code but with smearing, older PAW data and coarser k-meshes, the spin–orbit part in its multicollinear form, which we trust less, differed from the projected form's by a median of 21%, and had the other sign for 6. In the projected form, second variation came within 10% of self-consistent runs for 56 of the 58 of those that had both."}, "notes": ["The anisotropy is for 0 K, and includes the dipolar energy. We haven't tested the orbital moments against measurements.", "An element's sites are numbered as they come in the structure.", "The remaining notes are on the crystal's structure and ground state.", "r²SCAN puts the magnetic metals Cr, Fe and Co too low in energy beside many of their compounds, so one that has been made can seem unstable, most of all where that element is among its competing phases.", "r²SCAN+rVV10 can give a metal moments that are too large, or that the real one lacks, and can choose the wrong order."], "caution": "Some of these results are doubtful; see the notes after them.", "structure": {"cell": {"a": 3.645, "c": 21.155}, "sites": [["Y", "3a", 0, 0, 0], ["Y", "3a", 0, 0, 0.1751], ["Fe", "3a", 0, 0, 0.4199], ["B", "3a", 0, 0, 0.7554]], "relaxed_in": "r²SCAN+rVV10", "starting_structure": "a calculated one from the Alexandria database"}, "values": {"anisotropy_constant_MJ_per_m3": 0.11, "anisotropy_energy_meV_per_magnetic_atom": 0.058, "easy_axis": "c", "direction_is_clear_of_the_k_point_error": false, "spin_magnetisation_T": 0.15, "orbital_moments_μB": {"spins along c": {"Y1": -0.008, "Y2": -0.003, "Fe": 0.028, "B": -0.008}, "spins along a": {"Y1": -0.005, "Y2": -0.004, "Fe": 0.032, "B": -0.003}}}, "ground_state": {"method": "r²SCAN+rVV10", "program": "dft", "energy_above_hull_meV_per_atom": 126, "magnetic_order": "ferromagnetic"}, "notes_on_the_results": {"notes": ["Spin–orbit coupling is added to the collinear state by second variation. In r²SCAN the spin moments within atomic spheres are Y1 −0.14, Y2 −0.06, Fe 1.68, B −0.08 μB.", "The easy axis comes out as c. Spins at right angles to it, along a, cost 0.058 meV per magnetic atom more, so K = 0.115 MJ/m³, to within about 0.159 from the k-points and how they are summed. K is too near its error, so which direction is easier isn't settled.", "In meV per magnetic atom, the energy along a less that along c is made of +0.104 from spin–orbit coupling in second variation with smearing, −0.027 from removing the smearing and −0.019 from the dipolar fields between the atoms (without a sample's shape). Half the change in each element's spin–orbit energy is Y +0.001, Fe +0.104, B +0.001. That splits what two elements cause together equally between them, and would add up to the first part if second order were exact.", "Orbital moments are means over a site's atoms, projected on orthogonalised (Löwdin) atomic orbitals, in second variation, and positive where parallel to the atom's spin.", "The anisotropy field 2|K|/M would be 1.89 T and the hardness 2.48, but no field, magnetic hardness or energy product is given as a value, since K's sign isn't settled.", "The dipolar part is summed over the spin density of the run without spin–orbit coupling. It leaves out each atom's field on itself, taking an atom to be all the points that lie nearest to it. With touching spheres as the atoms, it would be −0.027 meV per magnetic atom, in place of −0.019.", "In its projected form, r²SCAN sees the spin density only along the direction that is being tested, so a tilt of the spins away from that direction has no exchange field.", "The finest k-mesh has 13,500 points. The directions' energies are summed on it by tetrahedra, which have no smearing but converge more slowly with the k-mesh. The density, the spin and orbital moments and the elements' shares have a Gaussian smearing of 0.1 eV. The PAW data and the cutoff, of 561 eV, are the defaults of the DFT code."]}, "run_times": {"this_property": ["r²SCAN single point (4 atoms, 500 k-points, spin-polarised): 16 s on 4 vCPUs (Intel Xeon).", "NumPy and SciPy, dipolar sum over the spin density: 1 s on 4 vCPUs (Intel Xeon).", "r²SCAN single point with force-theorem magnetic anisotropy, continued from the converged state, 2 runs (4 atoms, 500 k-points, spin-polarised): 86 s (4,000-point k-mesh for the non-self-consistent bands) and 3.5 min (13,500-point k-mesh for the non-self-consistent bands) on 4 vCPUs (Intel Xeon).", "Together these used 21 vCPU-minutes."]}}